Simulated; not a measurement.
{"formula": "K2MgF4", "space_group": "I4/mmm", "property": "relaxed structure and formation energy", "method": {"name": "r²SCAN", "program": "dft", "known_error": "On oxides and halides in our tests, it missed measured formation enthalpies by 0.07 eV per atom and volumes by 1% on average. Its competing phases and elements may have used one too. Put on one zero, their energies agreed within 0.13 meV per atom in nine of ten, but about one magnetic run in fifty ended in another state."}, "notes": ["A learned potential took the relaxation's first steps, and DFT finished it. No distortion of lower symmetry was looked for, except any that an order of spins or orbitals brings, so the crystal may be unstable against one.", "The hull is built from a list of measured and predicted phases of these elements, in the same method. Most of those were relaxed by a learned potential and then loosely by DFT, which in a few left the potential's cell as it was.", "A label such as F1 counts that element's sites, in the structure's order.", "The formation energy is relative to bcc K, hcp Mg and F₂ molecules.", "The gap of a halide in r²SCAN is typically 25 to 35% too narrow, by our tests."], "structure": {"cell": {"a": 3.959, "c": 13.126}, "sites": [["K", "4e", 0, 0, 0.3524], ["Mg", "2a", 0, 0, 0], ["F", "4c", 0, 0.5, 0], ["F", "4e", 0, 0, 0.1522]], "relaxed_in": "r²SCAN", "before_relaxation": {"source": "a calculated one from the Materials Project", "space_group": "I4/mmm", "cell": {"a": 3.954, "c": 13.12}, "sites": [["K", "4e", 0, 0, 0.3523], ["Mg", "2a", 0, 0, 0], ["F", "4c", 0, 0.5, 0], ["F", "4e", 0, 0, 0.1525]]}}, "values": {"formation_energy_eV_per_atom": -3.397, "energy_above_hull_meV_per_atom": 0, "cohesive_energy_eV_per_atom": 4.39, "band_gap_eV": 7.5, "gap_is_direct": false, "least_direct_gap_eV": 7.66, "density_g_per_cm3": 2.88, "volume_Å3_per_atom": 14.69, "magnetic_order": "none", "dimensions_of_bonding": 3, "is_polar": false, "nearest_neighbours_Å": {"Mg–F": 1.98, "K–F": 2.63}, "neighbours": {"K": "9 F (1 at 2.63, 4 at 2.77 and 4 at 2.80 Å)", "Mg": "6 F (4 at 1.98 and 2 at 2.00 Å) [MgF₆ octahedron]", "F1": "2 Mg at 1.98 Å (180° apart) and 4 K at 2.77 Å", "F2": "1 Mg at 2.00 Å and 5 K (1 at 2.63 and 4 at 2.80 Å)"}, "shortest_distances_of_other_pairs_Å": {"K–Mg": 3.4, "K–K": 3.88, "Mg–Mg": 3.96}, "lowest_mixture_of_other_formulas": [{"formula": "K3Mg2F7", "space_group": "I4/mmm", "share_of_atoms": 0.857, "formation_energy_eV_per_atom": -3.473, "structure_is_by_analogy": true}, {"formula": "KF", "space_group": "Fm-3m", "share_of_atoms": 0.143, "formation_energy_eV_per_atom": -2.929, "structure_is_from": "the Materials Project"}], "energy_above_that_mixture_meV_per_atom": -2}, "measured": ["Measured: density 2.88 g/cm³ (pycnometry)."], "notes_on_the_results": {"notes": ["Through its 6 F, Mg shares corners with 4 Mg (Mg–F–Mg 180°). That count leaves out K.", "Learned potentials relaxed some other structures of this formula and put them higher, and DFT didn't calculate them. The nearest are in space groups Pna2_1 and Pnma, and are estimated to lie about 110 and 145 meV per atom higher.", "The relaxed crystal is itself among the listed phases, one from the Materials Project, and the Materials Project or the COD lists a sample in its space group.", "No moments survive from a start with parallel spins.", "The band gap is indirect, from the zone-boundary point k = (0.5, 0.5, 0) to Γ. The least direct gap lies at Γ. Here k is in the reciprocal axes of the conventional cell."]}, "run_times": {"relaxation_and_ground_state": ["r²SCAN single point, 2 runs (7 atoms): 4 s (100 k-points, spin-polarised) and 6 s (400 k-points) on 4 vCPUs.", "r²SCAN relaxation (7 atoms, 100 k-points, 5 steps): 7 s on 4 vCPUs (AMD EPYC).", "r²SCAN single point with band energies, 2 runs (7 atoms, 100 k-points): 5 s (bands at 7 k-points) and 7 s (bands at 60 k-points) on 4 vCPUs.", "Together these used 1.9 vCPU-minutes."]}}